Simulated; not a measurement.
{"formula": "Se2F", "space_group": "P1", "property": "band gap", "method": {"name": "HSE06, without phonons or spin–orbit coupling, but for the values that name the coupling", "program": "dft", "known_error": "In our tests on 150 semiconductors to which it gave 1 to 4 eV, HSE06 missed the measured gap by 0.3 eV on average, and was up to about 1 eV too narrow in ionic ones."}, "notes": ["HSE06's band edges were sought on its k-mesh, at points where the ground state's bands lie at or near their edges, and where its own levels pointed to a narrower gap. So a place that symmetry doesn't fix is usually taken from those bands, and is only rough.", "Coordinates of k are in the reciprocal axes of the conventional cell."], "caution": "The crystal's structure or ground state is in some doubt; see the notes after the results.", "structure": {"cell": {"a": 3.466, "b": 5.676, "c": 7.127, "alpha": 107.81, "beta": 100.26, "gamma": 106.79}, "sites": [["Se", "1a", 0, 0, 0], ["Se", "1a", 0.311, 0.3367, 0.3917], ["Se", "1a", 0.3323, 0.7014, 0.0279], ["Se", "1a", 0.6788, 0.1078, 0.5139], ["F", "1a", 0.2395, 0.9, 0.5987], ["F", "1a", 0.7956, 0.4401, 0.0642]], "relaxed_in": "r²SCAN+rVV10", "starting_structure": "a calculated one from the Alexandria database"}, "values": {"band_gap_eV": 1.13, "gap_type": "indirect", "valence_top_at": "zone-boundary point k = (0.5, 0, −0.5)", "conduction_bottom_at": "zone-boundary point k = (−0.5, 0.5, 0.5)", "least_direct_gap_eV": 1.71, "least_direct_gap_at": "near k = (0.48, 0.12, −0.46)", "band_gap_with_spin_orbit_eV": 1.13}, "ground_state": {"method": "r²SCAN+rVV10", "program": "dft", "energy_above_hull_meV_per_atom": 129, "band_gap_eV": 0.62, "magnetic_order": "none"}, "notes_on_the_results": {"notes": ["Spin–orbit coupling doesn't change the gap in r²SCAN on this structure, and so is taken not to change HSE06's.", "The remaining notes are on the crystal's structure and ground state.", "The crystal's relaxation moved far from the starting structure."]}, "run_times": {"this_property": ["HSE06 single point with band energies (6 atoms, 144 k-points, bands at 8 k-points): 25 s on 16 vCPUs (Intel Xeon).", "r²SCAN single point, 2 runs (6 atoms): 16 s (84 k-points) and 34 s (378 k-points) on 4 vCPUs (Intel Xeon).", "r²SCAN single point with band energies (6 atoms, 192 k-points, bands at 556 k-points): 20 s on 16 vCPUs (Intel Xeon).", "r²SCAN single point with band energies, 2 runs (6 atoms, 192 k-points): 25 s (bands at 30 k-points) and 38 s (bands at 46 k-points) on 4 vCPUs (Intel Xeon).", "r²SCAN+SOC single point with band energies (6 atoms, 140 k-points, with a search for the band edges over many further k-points): 35 s on 16 vCPUs (Intel Xeon).", "Together these used 29 vCPU-minutes.", "Of these, the runs added for a study of the band edges with spin–orbit coupling (methods run: r²SCAN, r²SCAN+SOC) used 22 vCPU-minutes.", "A calculation may also rest on runs that weren't added for it."]}}